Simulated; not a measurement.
{"material": "amorphous SiO₂/largely crystalline HfO₂ with an oxide layer of 75% Ba and 25% Ta", "family": "dipole layers between amorphous silica and largely crystalline hafnia", "design": {"dopant": "Ta", "codopant": "Ba", "share": 75}, "added_cations_1e14_per_cm2": {"Ba": 5.44, "Ta": 1.81}, "method": "Learned potentials made this structure. NEP89 quenched the two films, and PET-MAD relaxed them, and then, with every mass set to 25 u, melted the middle of the stack at 5000 K, held it at 3200 K for 4.5 ps, cooled it to 1400 K in 9 ps and then to 100 K, and relaxed it. r²SCAN at 500 eV (PAW, Γ point, dipole correction) then relaxed it for up to 12 steps, towards 0.12 eV/Å. Atoms tagged 0 stayed where the potentials put them, and those tagged 2 moved as one body. The undoped stacks' and crystalline oxides' values were calculated beforehand in the DFT code, with the same PAW files. A threshold shift is the vacuum step of a blank, which is the same stack with a layer of HfO₂, less this stack's.", "check_against_measurements": "This method missed its check: for six elements, differences between mean shifts were 0.32 V off, where 0.25 was allowed and predicting no change gives 0.44. That supports a large change's direction, and not its size. The other quantities are unchecked. No measured shift was compared for Ba.", "limits": "There is no silicon channel, gate metal or fixed charge, and the layer was put at the interface by hand. The potentials have no explicit long-range electrostatics. PET-MAD's energies favour large dipoles more than r²SCAN's do, so it probably exaggerates differences between layers. The slab's free faces can set its gap. The melt's height is fixed by an assumed volume for each oxide, which the added thickness mostly repeats.", "note": "This is one small glass. Its step scatters from glass to glass by 0.6 to 1.2 V, depending on the layer, so only the mean of many is a prediction. A state's shares are as the DFT code divides it among the atoms, and another division would give other shares.", "zero_of_the_shifts": "The blank only adds HfO₂ to HfO₂, which should shift nothing, yet its vacuum step lies 0.26 ± 0.05 V from that of the stack with no layer, for an unknown cause. So the zero of these shifts is unsure by about that much, and those from the blank were mostly more negative than the measured ones.", "threshold_shift_of_all_cells_V": {"mean": -1.09, "standard_error": 0.079, "cells": 127, "mean_from_the_stack_with_no_layer": -0.825}, "r2SCAN": {"vacuum_step_hafnia_less_silica_eV": -1.008, "slab_gap_eV": 3.936, "highest_filled_state_shares": {"O": 0.94, "Si": 0.01, "Hf": 0.03, "Ba": 0.02, "Ta": 0.0}, "lowest_empty_state_shares": {"O": 0.4, "Si": 0.0, "Hf": 0.6, "Ba": 0.0, "Ta": 0.0}, "threshold_shift_V": -0.58, "largest_force_left_eV_per_angstrom": 0.733, "dopants": {"Ba": {"effective_coordination_number": 5.92, "oxygen_bond_angstrom": 2.717, "share_of_its_oxygens_on_Si": 0.6, "share_of_its_oxygens_on_Hf": 0.33}, "Ta": {"effective_coordination_number": 4.41, "oxygen_bond_angstrom": 1.906, "share_of_its_oxygens_on_Si": 0.3, "share_of_its_oxygens_on_Hf": 0.5}}, "Si_O_Si_bridges": 43, "oxygens_on_one_Si": 11, "O_O_bonds": 0}, "structure_from_the_learned_potentials": {"cell_angstrom": [10.5, 10.5, 30.0], "elements": "O Si O O Si O O O O O O O Si Si O O Si Si O O Si O O O O O O Si Si O Si Si O Si Si Si O Si O O O Si Si O O O O O Si Si O O Si Si O O O O O O Si O O O O Si O O O O Si O O O O Hf O O Hf O O O O O O O Hf O O O O O O Hf O O O O Hf O O O Hf Hf O O Hf Hf O O O O O O O O Hf O Hf O Hf Hf O Hf O Hf O Hf O Hf Hf O Hf O O Hf O Hf Hf O O Hf O Hf Ba O O O O Ba O O O O O Ba Ta Ba O O Ta Ba Ba", "tags": "1110101000100111000001001001111110110001010111110001001000010100101100101222221122111122212121221122121111222111111212221222212121112121222112111111111111111111111", "positions_angstrom": [[2.404, 5.386, 10.225], [9.113, 5.94, 16.192], [10.106, 1.943, 11.094], [10.174, 3.996, 5.438], [5.796, 3.29, 11.442], [6.128, 1.006, 5.915], [5.667, 1.696, 10.44], [4.032, 7.667, 8.539], [0.287, 7.834, 7.753], [8.171, 8.088, 8.103], [3.71, 3.762, 15.321], [9.475, 1.37, 5.829], [5.433, 10.312, 6.81], [3.15, 4.037, 9.734], [9.618, 8.352, 10.122], [8.283, 0.793, 12.584], [9.619, 8.668, 8.503], [2.504, 10.096, 7.071], [2.319, 4.42, 5.816], [2.261, 8.677, 6.269], [0.765, 8.012, 6.209], [6.692, 6.85, 10.079], [1.303, 0.606, 6.698], [10.314, 9.224, 5.598], [8.285, 6.751, 12.023], [5.412, 8.695, 6.492], [7.575, 3.194, 5.739], [1.838, 6.616, 11.035], [4.537, 2.585, 14.535], [4.545, 3.894, 10.535], [4.129, 8.001, 12.316], [8.519, 1.627, 11.234], [10.238, 4.226, 10.018], [4.936, 7.294, 7.235], [6.741, 6.397, 11.626], [0.628, 3.23, 10.963], [6.409, 2.52, 8.042], [6.594, 1.3, 9.103], [6.242, 6.45, 7.682], [2.029, 2.895, 10.111], [8.523, 5.543, 8.661], [9.638, 7.673, 11.648], [10.264, 0.127, 6.482], [8.024, 0.972, 9.803], [2.944, 6.872, 12.253], [7.677, 5.249, 16.138], [5.661, 7.414, 12.341], [3.524, 1.361, 14.986], [9.132, 2.937, 6.146], [0.816, 5.0, 6.07], [6.099, 10.469, 8.292], [9.099, 7.608, 16.407], [6.217, 2.586, 6.416], [9.75, 4.507, 8.535], [0.364, 6.541, 11.654], [9.269, 3.171, 7.75], [0.504, 5.069, 7.668], [4.152, 6.164, 6.358], [0.719, 6.55, 5.505], [4.065, 8.908, 10.892], [3.755, 4.588, 6.589], [1.872, 7.899, 10.085], [2.544, 9.824, 8.663], [3.454, 4.271, 8.152], [9.886, 8.723, 12.78], [7.463, 6.754, 8.674], [6.275, 4.894, 12.007], [7.504, 2.954, 11.452], [3.888, 0.28, 6.669], [4.923, 3.544, 6.09], [3.184, 8.619, 9.523], [9.679, 10.195, 7.945], [5.332, 0.436, 17.093], [2.846, 2.511, 22.542], [0.12, 2.503, 22.737], [4.25, 7.753, 23.033], [2.878, 0.754, 24.494], [8.129, 0.755, 24.494], [0.244, 4.3, 18.967], [1.064, 6.291, 19.425], [0.114, 6.0, 22.742], [8.124, 4.254, 24.508], [1.667, 4.01, 20.333], [7.087, 1.97, 18.232], [1.314, 0.835, 17.173], [5.615, 7.662, 17.28], [9.496, 4.25, 23.033], [2.874, 4.252, 24.503], [0.439, 0.748, 24.552], [3.983, 9.556, 18.978], [2.837, 5.997, 22.545], [4.077, 4.276, 20.97], [8.087, 5.998, 22.547], [7.836, 6.058, 20.438], [8.096, 2.514, 22.547], [0.12, 9.498, 22.734], [6.957, 4.259, 19.897], [6.02, 2.396, 15.25], [1.587, 2.502, 24.125], [8.126, 7.751, 24.498], [9.197, 9.498, 18.482], [5.685, 7.758, 24.562], [5.07, 7.817, 19.284], [0.125, 0.54, 18.924], [4.074, 6.113, 18.941], [9.366, 4.393, 20.703], [4.25, 4.254, 23.032], [6.838, 2.506, 24.13], [5.366, 9.502, 22.741], [4.022, 8.943, 13.58], [6.872, 0.92, 20.527], [9.732, 2.46, 18.914], [9.138, 7.782, 20.913], [0.884, 2.662, 15.039], [7.978, 6.926, 18.674], [0.435, 7.751, 24.557], [5.387, 0.743, 19.075], [5.69, 0.754, 24.555], [9.502, 7.749, 23.03], [5.682, 4.254, 24.561], [8.091, 9.496, 20.436], [4.255, 0.756, 23.029], [2.874, 7.751, 24.5], [6.834, 6.003, 24.133], [5.371, 2.506, 22.74], [8.031, 2.6, 20.176], [5.363, 6.006, 22.746], [2.788, 5.82, 20.417], [2.844, 9.501, 22.544], [0.1, 7.674, 18.18], [7.458, 8.404, 17.335], [7.489, 9.94, 15.96], [1.586, 9.498, 24.125], [9.415, 0.552, 20.735], [8.096, 9.501, 22.545], [3.082, 2.574, 20.411], [0.432, 4.25, 24.559], [9.506, 0.75, 23.027], [6.836, 9.503, 24.127], [4.082, 0.741, 20.915], [8.665, 1.828, 15.762], [1.582, 5.998, 24.129], [3.55, 7.793, 20.849], [2.643, 9.701, 20.466], [9.873, 10.198, 14.621], [1.037, 9.165, 19.435], [1.656, 1.054, 20.114], [1.324, 8.062, 16.839], [9.998, 5.581, 17.574], [1.758, 5.294, 14.189], [1.662, 3.597, 17.599], [6.623, 9.384, 18.999], [9.979, 5.579, 14.911], [5.028, 2.679, 12.923], [4.221, 2.37, 18.811], [5.9, 10.497, 12.476], [2.103, 2.336, 16.256], [5.619, 4.556, 17.488], [6.368, 7.437, 20.737], [0.871, 3.838, 12.401], [7.056, 1.262, 16.435], [3.542, 9.261, 16.122], [8.665, 3.696, 13.881]]}, "structure_after_r2SCAN": {"cell_angstrom": [10.5, 10.5, 30.0], "elements": "O Si O O Si O O O O O O O Si Si O O Si Si O O Si O O O O O O Si Si O Si Si O Si Si Si O Si O O O Si Si O O O O O Si Si O O Si Si O O O O O O Si O O O O Si O O O O Si O O O O Hf O O Hf O O O O O O O Hf O O O O O O Hf O O O O Hf O O O Hf Hf O O Hf Hf O O O O O O O O Hf O Hf O Hf Hf O Hf O Hf O Hf O Hf Hf O Hf O O Hf O Hf Hf O O Hf O Hf Ba O O O O Ba O O O O O Ba Ta Ba O O Ta Ba Ba", "tags": "1110101000100111000001001001111110110001010111110001001000010100101100101222221122111122212121221122121111222111111212221222212121112121222112111111111111111111111", "positions_angstrom": [[2.526, 5.308, 10.482], [10.399, 6.054, 15.924], [10.284, 1.778, 10.563], [10.174, 3.996, 5.438], [6.103, 3.339, 11.288], [6.128, 1.006, 5.915], [5.776, 1.731, 10.458], [4.032, 7.667, 8.539], [0.287, 7.834, 7.753], [8.171, 8.088, 8.103], [4.829, 3.763, 15.207], [9.475, 1.37, 5.829], [5.433, 10.312, 6.81], [3.305, 4.059, 9.751], [9.649, 8.377, 10.104], [8.531, 1.124, 12.404], [9.619, 8.668, 8.503], [2.504, 10.096, 7.071], [2.319, 4.42, 5.816], [2.261, 8.677, 6.269], [0.765, 8.012, 6.209], [6.737, 6.946, 10.086], [1.303, 0.606, 6.698], [10.314, 9.224, 5.598], [8.332, 6.926, 12.071], [5.412, 8.695, 6.492], [7.575, 3.194, 5.739], [1.875, 6.643, 11.089], [5.728, 2.641, 14.448], [4.734, 3.951, 10.512], [4.172, 8.148, 12.273], [8.687, 1.73, 10.94], [10.374, 4.235, 9.987], [4.936, 7.294, 7.235], [6.815, 6.494, 11.623], [0.771, 3.078, 10.742], [6.409, 2.52, 8.042], [6.594, 1.3, 9.103], [6.242, 6.45, 7.682], [2.225, 2.849, 9.993], [8.523, 5.543, 8.661], [9.732, 7.782, 11.646], [10.264, 0.127, 6.482], [8.029, 0.86, 9.71], [2.957, 7.052, 12.285], [8.903, 5.47, 15.869], [5.66, 7.414, 12.345], [4.963, 1.292, 14.959], [9.132, 2.937, 6.146], [0.816, 5.0, 6.07], [6.099, 10.469, 8.292], [10.424, 7.707, 16.082], [6.217, 2.586, 6.416], [9.75, 4.507, 8.535], [0.364, 6.537, 11.622], [9.269, 3.171, 7.75], [0.504, 5.069, 7.668], [4.152, 6.164, 6.358], [0.719, 6.55, 5.505], [4.103, 8.964, 10.818], [3.755, 4.588, 6.589], [1.902, 7.832, 10.031], [2.544, 9.824, 8.663], [3.454, 4.271, 8.152], [10.044, 8.9, 12.672], [7.463, 6.754, 8.674], [6.524, 4.945, 11.934], [7.781, 3.139, 10.93], [3.888, 0.28, 6.669], [4.923, 3.544, 6.09], [3.19, 8.622, 9.504], [9.679, 10.195, 7.945], [7.007, 0.437, 16.671], [4.357, 2.679, 22.175], [1.631, 2.67, 22.37], [5.761, 7.92, 22.666], [4.389, 0.922, 24.126], [9.641, 0.922, 24.127], [1.662, 4.424, 18.625], [2.421, 6.385, 19.181], [1.625, 6.167, 22.374], [9.635, 4.421, 24.141], [3.19, 4.12, 19.881], [8.544, 2.228, 17.809], [2.869, 0.795, 17.094], [7.151, 7.867, 16.932], [11.008, 4.417, 22.666], [4.385, 4.419, 24.136], [1.95, 0.915, 24.185], [5.439, 9.721, 18.587], [4.348, 6.164, 22.178], [5.575, 4.438, 20.566], [9.598, 6.165, 22.18], [9.362, 6.248, 20.058], [9.608, 2.681, 22.18], [1.631, 9.665, 22.367], [8.477, 4.467, 19.469], [7.253, 2.714, 14.985], [3.098, 2.67, 23.758], [9.638, 7.918, 24.131], [10.648, 9.735, 18.226], [7.196, 7.925, 24.195], [6.531, 7.966, 18.887], [1.605, 0.669, 18.721], [5.399, 6.332, 18.498], [10.846, 4.515, 20.393], [5.761, 4.421, 22.665], [8.35, 2.673, 23.762], [6.877, 9.67, 22.374], [4.173, 9.193, 13.444], [8.374, 1.122, 20.093], [11.175, 2.568, 18.599], [10.666, 7.963, 20.588], [2.333, 2.284, 14.754], [9.597, 7.336, 18.416], [1.946, 7.918, 24.19], [6.899, 0.868, 18.633], [7.201, 0.921, 24.188], [11.013, 7.916, 22.663], [7.194, 4.421, 24.194], [9.579, 9.661, 20.082], [5.767, 0.923, 22.662], [4.386, 7.918, 24.133], [8.345, 6.17, 23.766], [6.882, 2.674, 22.373], [9.509, 2.797, 19.826], [6.874, 6.173, 22.379], [4.23, 5.971, 20.048], [4.355, 9.668, 22.177], [1.413, 7.782, 18.028], [8.95, 8.749, 16.956], [9.344, 10.346, 15.71], [3.097, 9.665, 23.758], [10.892, 0.722, 20.47], [9.607, 9.668, 22.178], [4.596, 2.707, 20.045], [1.943, 4.417, 24.192], [11.018, 0.917, 22.66], [8.348, 9.67, 23.76], [5.634, 0.899, 20.536], [9.867, 2.4, 15.068], [3.094, 6.165, 23.762], [5.058, 7.948, 20.492], [4.15, 9.854, 20.119], [10.969, 11.081, 13.536], [2.491, 9.287, 19.204], [3.149, 1.196, 19.901], [2.662, 7.986, 16.686], [11.256, 5.66, 17.311], [2.69, 4.695, 13.715], [2.902, 3.691, 17.186], [8.04, 9.527, 18.755], [11.17, 5.575, 14.61], [5.709, 2.697, 12.81], [5.558, 2.406, 18.31], [6.297, 10.453, 12.417], [3.492, 2.284, 16.098], [6.935, 4.684, 17.21], [7.792, 7.422, 20.314], [0.931, 3.353, 12.305], [8.537, 1.562, 16.02], [4.668, 9.227, 16.009], [9.14, 4.359, 13.444]]}, "run_times": ["melt and quench of 2 cells with the learned potential PET-MAD, 64 runs (163 atoms): 2,052 to 5,131 s each on 4 vCPUs (AMD EPYC, Intel Xeon).", "r²SCAN relaxation, 128 runs (163 atoms): 124 to 1,197 s each on 16 vCPUs (AMD EPYC, Intel Xeon).", "HSE06 single point, 4 runs (163 atoms): 412 to 1,347 s each on 16 vCPUs (AMD EPYC, Intel Xeon)."]}